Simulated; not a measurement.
{"formula": "CaAl2O4", "space_group": "Pnma", "property": "quasiparticle band gap", "method": {"name": "G₀W₀ from r²SCAN, without phonons or spin–orbit coupling", "program": "dft", "known_error": "In our tests on 11 crystals to which it gave over 7 eV, G₀W₀ from r²SCAN missed the measured band gap by 0.45 eV on average and by up to 0.9, and was too wide in all five oxides and too narrow in three of four fluorides."}, "notes": ["Excitons absorb light below this gap: by some tens of meV in a covalent semiconductor, by up to several tenths of an eV in an oxide, and by 1 to 4 eV where molecular ions or separate groups, such as NO₂⁻ or VO₄³⁻, hold them.", "The DFT code gives the quasiparticle levels, and our own scripts extrapolate them in plane waves and k-points and interpolate them onto a denser mesh of k-points.", "Coordinates of k are in the reciprocal axes of the conventional cell.", "The remaining notes are on the crystal's structure and ground state.", "The measured crystal that matches it was made under high pressure, and may be only metastable at normal pressure.", "A real form can lie above another if it is made at high pressure or temperature. DFT can also misrank two forms, as r²SCAN puts rutile above anatase, and hcp Co above bcc."], "caution": "Some of these results are doubtful; see the notes after them.", "values": {"band_gap_eV": 8.36, "gap_type": "direct, or nearly so", "valence_top_at": "Γ", "conduction_bottom_at": "Γ", "least_direct_gap_eV": 8.36, "numerical_error_eV": 0.1, "quasiparticle_weight_at_valence_top": 0.81, "quasiparticle_weight_at_conduction_bottom": 0.85, "gap_between_the_same_states_in_r²SCAN_eV": 5.47, "gap_between_the_same_states_with_bare_exchange_eV": 16.7}, "structure": {"cell": {"a": 8.907, "b": 2.867, "c": 10.314}, "sites": [["Ca", "4c", 0.2421, 0.25, 0.1559], ["Al", "4c", 0.0617, 0.25, 0.3891], ["Al", "4c", 0.0814, 0.25, 0.8973], ["O", "4c", 0.0774, 0.25, 0.5719], ["O", "4c", 0.2968, 0.25, 0.8466], ["O", "4c", 0.3857, 0.25, 0.5196], ["O", "4c", 0.4738, 0.25, 0.2845]], "relaxed_in": "r²SCAN", "starting_structure": "a measured one from the Crystallography Open Database"}, "ground_state": {"method": "r²SCAN", "program": "dft", "energy_above_hull_meV_per_atom": 32, "band_gap_eV": 5.47, "magnetic_order": "none"}, "notes_on_the_results": {"notes": ["Other k-points, in another valley or along a flat band, lie so near an edge in energy that whether the gap is direct is too close to tell. Taken at face value, the valence band is 0.05 eV lower at a point near k = (0, 0.09, 0.33) than at Γ.", "On 28 k-points, with the screening and the empty bands cut off at 100 eV, G₀W₀'s gap is an unconverged 7.95 eV. Extrapolating the mesh, from 10 and 28 points, changes that by 0.00 eV. Extrapolating the basis, by runs with harder PAW files and cutoffs of up to 260 eV on a coarser mesh, and by a remainder that is fitted to higher cutoffs in small cells, changes it by +0.40 eV. The numerical error is about ±0.10 eV, mostly from the basis.", "Leaving out phonons usually makes so wide a gap wider than the real one, but G₀W₀ itself can fall short here, and the two errors then partly cancel: against measured gaps with the phonons' narrowing removed, G₀W₀ from r²SCAN was 0.3 eV too narrow in MgO and 0.9 in LiF.", "The remaining notes are on the crystal's structure and ground state.", "The crystal lies 32 meV per atom above another structure of this formula, one from the Materials Project in space group P2_1/m."]}, "run_times": {"this_property": ["G₀W₀@r²SCAN quasiparticle energies with their ground state, 4 runs (28 atoms): from 16 s (3 k-points, 678 bands, 100 eV screening cutoff) to 47 s (3 k-points, 1,379 bands, 165 eV screening cutoff) on 4 vCPUs (AMD EPYC), summing to 2.2 min.", "G₀W₀@r²SCAN quasiparticle energies with their ground state, 2 runs (28 atoms): 43 s (28 k-points, 678 bands, 100 eV screening cutoff) and 46 s (3 k-points, 2,619 bands, 260 eV screening cutoff) on 16 vCPUs (AMD EPYC).", "r²SCAN single point with band energies (28 atoms, 40 k-points, bands at 17 k-points): 16 s on 4 vCPUs (AMD EPYC).", "Together these used 33 vCPU-minutes."]}}